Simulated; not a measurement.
{"formula": "Rb2Cu3(SeO3)4", "space_group": "P-1", "property": "magnetic ground state among collinear orders", "method": {"name": "r²SCAN+U (U = 3 eV on Cu)", "program": "dft", "known_error": "It can choose the wrong order, or give one to a crystal that really has none, and on three antiferromagnets of divalent Cu in our tests, r²SCAN with a U made the strongest coupling 1.3 to 1.9 times the measured one. Its competing phases and elements may have used any of our builds. Put on one zero, their energies agreed within 0.13 meV per atom in nine of ten, but about one magnetic run in fifty ended in another state."}, "notes": ["The moments are spins alone, and a site's is that within a sphere whose radius is about 0.4 of its atom's shortest bond.", "A label such as Cu1 counts that element's sites, in the structure's order.", "In our tests on ten oxides and oxychlorides of divalent Cu, the gap in r²SCAN with a U missed measured ones by 0.4 eV on average, and was from 1.0 too narrow to 0.4 too wide."], "caution": "Some of these results are doubtful; see the notes after them.", "values": {"magnetic_order": "antiferromagnetic", "kind_of_order_is_decided_in_this_method": true, "net_moment_μB_per_formula_unit": 0.0, "site_moments_μB": {"Cu1": [0.73, -0.73], "Cu2": [0.67, -0.67], "O1": [0.04, -0.04], "O2": [0.05, -0.05], "O3": [0.08, -0.08], "O4": [0.13, -0.13], "O6": [0.04, -0.04]}, "list_of_orders": [{"order": "the ground state's order (spins opposed in none of the Cu1–Cu2 pairs at 3.51 Å, all at 3.66 Å, all of the Cu2–Cu2 pairs at 6.11 Å and all at 6.57 Å)", "energy_meV_per_magnetic_atom": -7.6}, {"order": "spins opposed in none of the Cu1–Cu2 pairs at 3.51 Å, all at 3.66 Å, none of the Cu2–Cu2 pairs at 6.11 Å and all at 6.57 Å", "energy_meV_per_magnetic_atom": -7.6}, {"order": "spins opposed in none of the Cu1–Cu2 pairs at 3.51 Å, all at 3.66 Å, all of the Cu2–Cu2 pairs at 6.11 Å and none at 6.57 Å", "energy_meV_per_magnetic_atom": -7.6}, {"order": "spins opposed in all of the Cu1–Cu2 pairs at 3.51 Å, none at 3.66 Å, none of the Cu2–Cu2 pairs at 6.11 Å and none at 6.57 Å", "energy_meV_per_magnetic_atom": -1.7}, {"order": "parallel spins", "energy_meV_per_magnetic_atom": 0}]}, "structure": {"cell": {"a": 5.451, "b": 7.66, "c": 8.468, "alpha": 100.69, "beta": 107.97, "gamma": 92.51}, "sites": [["Rb", "2i", 0.1378, 0.5601, 0.2678], ["Cu", "1a", 0, 0, 0], ["Cu", "2i", 0.3914, 0.7649, 0.7638], ["Se", "2i", 0.1973, 0.1318, 0.4218], ["Se", "2i", 0.4338, 0.1784, 0.8848], ["O", "2i", 0.0462, 0.7328, 0.5994], ["O", "2i", 0.1102, 0.9735, 0.2382], ["O", "2i", 0.266, 0.771, 0.9567], ["O", "2i", 0.2798, 0.2013, 0.044], ["O", "2i", 0.3845, 0.3557, 0.8014], ["O", "2i", 0.4451, 0.267, 0.4095]], "relaxed_in": "r²SCAN+U (U = 3 eV on Cu)", "starting_structure": "a guess, made by putting other elements into another crystal's structure, and relaxing or resizing it with learned potentials"}, "ground_state": {"method": "r²SCAN+U", "program": "dft", "energy_above_hull_meV_per_atom": 0}, "notes_on_the_results": {"notes": ["By their coarse meshes of k-points, the list's energies can be several meV off.", "Spins are parallel out to 3.51 Å, and opposed in all of the Cu1–Cu2 pairs at 3.66 Å and in all of the Cu2–Cu2 pairs at 4.66 Å. The spins form alternating (100) layers, 1.1 to 2.0 Å apart.", "This is the lowest state found from 18 collinear starts. The list's distances and energies, per Cu, are from rougher runs with fewer k-points, on the structure relaxed from parallel spins. With the full k-points, and relaxed only where that promised a gain, this state lies 7.6 meV per Cu below parallel spins. Relaxing this order promised next to no gain, so its structure is the one to which the parallel start relaxed. The list leaves out further states, from −7.5 up.", "The electrons with a U may settle in several states, and this is the lowest that a search found in this cell."]}}